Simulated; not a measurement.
{"formula": "Na3Y2AcS6", "space_group": "C2/m", "property": "Bader charges", "method": {"name": "r²SCAN, with Bader's analysis of the density", "program": "our DFT code", "known_error": "In our tests on over 100 crystals, our DFT code's and VASP's mean charges of an element differed by 0.01 e in the median, and by about 0.3 e at most, in perchlorates, where our DFT code's match a calculation with all the electrons."}, "notes": ["A Bader charge is not an oxidation state: in a salt it's usually smaller, and in an alloy it also counts how the atoms share the space.", "Our own script averages the atoms' charges, and gives any maximum of the density on a bond between two like atoms of a non-metal or metalloid to those atoms.", "The values leave out spin–orbit coupling.", "The remaining notes are on the crystal's structure and ground state.", "The gap in r²SCAN is typically 20 to 30% too narrow, by our tests."], "structure": {"cell": {"a": 7.116, "b": 12.334, "c": 7.059, "beta": 109.74}, "sites": [["Na", "2a", 0, 0, 0], ["Na", "4g", 0, 0.3328, 0], ["Y", "4h", 0, 0.1669, 0.5], ["Ac", "2d", 0, 0.5, 0.5], ["S", "4i", 0.225, 0, 0.7343], ["S", "8j", 0.2459, 0.1766, 0.2688]], "relaxed_in": "r²SCAN", "starting_structure": "a calculated one from the Alexandria database"}, "values": {"mean_charges_e": {"Na": 0.87, "Y": 2.04, "Ac": 2.05, "S": -1.46}, "mean_basin_volumes_Å3": {"Na": 9.7, "Y": 14.6, "Ac": 24.1, "S": 34.9}}, "ground_state": {"method": "r²SCAN", "program": "our DFT code", "energy_above_hull_meV_per_atom": 20, "magnetic_order": "none"}, "run_times": {"this_property": ["Our DFT code, r²SCAN single point with Bader charges (12 atoms, 135 k-points): 57 s on 4 vCPUs (Intel Xeon)."]}}